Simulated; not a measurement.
{"formula": "Mg4Pt2In3", "space_group": "C2/m", "property": "orbital make-up of the electronic states", "method": {"name": "r²SCAN, with Löwdin's projections of the states", "program": "our DFT code", "known_error": "In our tests on 61 crystals, our DFT code and VASP agreed within 0.05 eV on a centre and 1 point on a share nine times in ten, but another choice of orbitals often changes a share by 10 to 60% of itself, and typically moves a centre by 0.1 eV, or by 0.3 for an early metal's d and 0.7 for a metal's p."}, "notes": ["Our DFT code projects the states on free atoms' orbitals, made orthogonal by Löwdin's method, and our own script averages over energy, so counts and shares are approximate.", "A shell's centre is the mean energy of the middle 80% of its filled states, over all its element's atoms, and its marks are the means around their 10% and 90% points. Its count includes its share of the bonds, so a formally empty shell has one too.", "Energies are from the Fermi level, and states are counted down to −12 eV, or −17 for In 5s and In 5p. A shell may have gaps between its marks, so its centre is a mean and needn't be a level. Weight in a distant band can pull a mark far out, and the centre too.", "Densities of states are of both spins, and are converged to about 5%, except beside narrow peaks and in dips. Those at the Fermi level are averaged over about 0.1 eV, so beside a steep edge they take in its tail.", "The rest of the states lies in shells that aren't named, such as most elements' outer s, or in no orbital, as between the atoms. Most metals' empty p shells aren't projected on, so their neighbours' counts and shares take in part of that weight.", "These states are calculated without spin–orbit coupling, which would split In 5p and Pt 5d."], "structure": {"cell": {"a": 14.142, "b": 4.527, "c": 5.716, "beta": 99.57}, "sites": [["Mg", "4i", 0.2119, 0, 0.1645], ["Mg", "4i", 0.4182, 0, 0.6458], ["Pt", "4i", 0.396, 0, 0.1099], ["In", "2a", 0, 0, 0], ["In", "4i", 0.1505, 0, 0.6473]], "relaxed_in": "r²SCAN", "starting_structure": "a calculated one from the Alexandria database"}, "values": {"filled_shells": {"Pt 5d": {"electrons_per_atom": 9.2, "centre_eV": -3.64, "lower_mark_eV": -4.8, "upper_mark_eV": -2.3}, "In 5s": {"electrons_per_atom": 1.4, "centre_eV": -5.97, "lower_mark_eV": -8.6, "upper_mark_eV": -1.8}, "In 5p": {"electrons_per_atom": 2.8, "centre_eV": -3.13, "lower_mark_eV": -6.6, "upper_mark_eV": -0.6}}, "states_at_the_fermi_level_per_eV_per_atom": 0.25, "mean_states_per_eV_per_atom_in_ranges_from_the_fermi_level": {"−1.5 to 0 eV": 0.33, "−0.3 to 0 eV": 0.24, "0 to 0.3 eV": 0.26, "0 to 1.5 eV": 0.3}, "shares_at_the_fermi_level_percent": {"In 5p": 54, "Pt 5d": 13, "In 5s": 7, "the rest": 26}, "states_at_the_fermi_level_per_eV_per_atom_of_its_element": {"Pt 5d": 0.15, "In 5s": 0.053, "In 5p": 0.41}}, "ground_state": {"method": "r²SCAN", "program": "our DFT code", "energy_above_hull_meV_per_atom": 58, "magnetic_order": "none"}, "notes_on_the_results": {"notes": ["Within 1.5 eV of the Fermi level the density of states, per eV and atom and averaged over about 0.1 eV, is highest (0.41) at −0.70 eV. Within 1.5 eV of the Fermi level it is lowest (0.24) at −0.15 eV."]}, "run_times": {"this_property": ["Our DFT code, r²SCAN single point with density of states (9 atoms, 448 k-points, 2,700-point k-mesh for the density of states): 44 s on 16 vCPUs (AMD EPYC)."]}}